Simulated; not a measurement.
{"formula": "BaAl2Sb2", "space_group": "R-3m", "property": "relaxed structure and formation energy", "method": {"name": "r²SCAN+rVV10", "program": "dft"}, "notes": ["A learned potential took the relaxation's first steps, and DFT finished it. No distortion of lower symmetry was looked for, except any that an order of spins or orbitals brings, so the crystal may be unstable against one.", "The values with spin–orbit coupling rest on a further run, with no atom moved. All the others leave it out.", "The hull is built from a list of measured and predicted phases of these elements, in the same method. Most of those were relaxed by a learned potential and then loosely by DFT, which in a few left the potential's cell as it was.", "The formation energy is relative to bcc Ba, fcc Al and rhombohedral Sb.", "Our list of phases has no other structure of this formula, so none was compared."], "caution": "Some of these results are doubtful; see the notes after them.", "values": {"formation_energy_eV_per_atom": -0.581, "energy_above_hull_meV_per_atom": 52, "cohesive_energy_eV_per_atom": 3.64, "band_gap_eV": 0.0, "states_at_fermi_level_per_eV_per_atom": 0.03, "unenhanced_sommerfeld_coefficient_mJ_per_K2_per_mol_of_atoms": 0.07, "density_g_per_cm3": 4.59, "volume_Å3_per_atom": 31.46, "magnetic_order": "none", "formation_energy_with_spin_orbit_eV_per_atom": -0.581, "band_gap_with_spin_orbit_eV": 0.0, "states_at_fermi_level_with_spin_orbit_per_eV_per_atom": 0.03, "dimensions_of_bonding": 3, "is_polar": false, "nearest_neighbours_Å": {"Al–Al": 2.54, "Al–Sb": 2.75, "Ba–Sb": 3.48}, "neighbours": {"Ba": "6 Sb at 3.48 Å [octahedron, angles 79 to 101°]", "Al": "1 Al at 2.54 Å and 3 Sb at 2.75 Å", "Sb": "3 Al at 2.75 Å and 3 Ba at 3.48 Å"}, "lowest_mixture_of_other_formulas": [{"formula": "Ba7Al4Sb9", "space_group": "Pmmn", "share_of_atoms": 0.571, "formation_energy_eV_per_atom": -0.989, "structure_is_from": "the Materials Project"}, {"formula": "AlSb", "space_group": "F-43m", "share_of_atoms": 0.286, "formation_energy_eV_per_atom": -0.238, "structure_is_from": "the Materials Project"}, {"formula": "Al", "share_of_atoms": 0.143}], "energy_above_that_mixture_meV_per_atom": 52}, "structure": {"cell": {"a": 4.427, "c": 27.811}, "sites": [["Ba", "3a", 0, 0, 0], ["Al", "6c", 0, 0, 0.4543], ["Sb", "6c", 0, 0, 0.2485]], "relaxed_in": "r²SCAN+rVV10", "before_relaxation": {"source": "a calculated one from the Alexandria database", "space_group": "R-3m", "cell": {"a": 4.48, "c": 28.093}, "sites": [["Ba", "3a", 0, 0, 0], ["Al", "6c", 0, 0, 0.4544], ["Sb", "6c", 0, 0, 0.2482]]}}, "notes_on_the_results": {"notes": ["The states at the Fermi level are averaged over about 0.1 eV. Its bands overlap so little that this average may be what gives it most of them, so they and the Sommerfeld coefficient are only rough.", "No moments survive from a start with parallel spins.", "It has no gap, as the valence and conduction bands overlap, by at least 0.12 eV.", "With spin–orbit coupling it has no gap, as the valence and conduction bands overlap by at least 0.14 eV. Without it there is none, as they overlap by at least 0.12 eV. The two overlaps come from different k-points, so a change in them needn't all be the coupling's.", "Its bands, in r²SCAN+rVV10, touch or overlap only slightly, and that functional can close a real gap."], "on_the_method": {"known_error": "On compounds with a large volume per atom in our tests, it missed measured formation enthalpies by 0.06 eV per atom and volumes by 1.7% on average. Its competing phases and elements may have used any of our builds. Put on one zero, their energies agreed within 0.13 meV per atom in nine of ten, but about one magnetic run in fifty ended in another state."}}, "run_times": {"relaxation_and_ground_state": ["The learned potential PET-MAD, first guess at the structure, which DFT may not use (5 atoms): 10 s on 4 vCPUs (Intel Xeon).", "r²SCAN+rVV10 single point, 4 runs (5 atoms): from 6 s (50 k-points, spin-polarised) to 12 s (722 k-points) on 4 vCPUs (AMD EPYC), summing to 37 s.", "r²SCAN+rVV10 relaxation (5 atoms, 338 k-points, 5 steps): 9 s on 16 vCPUs (AMD EPYC).", "r²SCAN+rVV10 single point with band energies, 2 runs (5 atoms, 338 k-points): 8 s (bands at 156 k-points) and 10 s (bands at 582 k-points) on 16 vCPUs (AMD EPYC).", "r²SCAN+rVV10 single point with band energies, 2 runs (5 atoms, 338 k-points): 9 s (bands at 33 k-points) and 9 s (bands at 12 k-points) on 4 vCPUs (AMD EPYC).", "r²SCAN+rVV10 single point with density of states (5 atoms, 196 k-points, 1,568-point k-mesh for the density of states): 12 s on 4 vCPUs (AMD EPYC).", "r²SCAN+rVV10+SOC single point with density of states (5 atoms, 196 k-points, 1,568-point k-mesh for the density of states): 11 s on 16 vCPUs (AMD EPYC).", "r²SCAN+rVV10+SOC single point with band energies (5 atoms, 196 k-points, bands at 10 k-points): 9 s on 16 vCPUs (AMD EPYC).", "Together these used 18 vCPU-minutes."]}}